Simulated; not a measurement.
{"formula": "TaPd3", "space_group": "I4/mmm", "property": "vacancy", "of": {"defect": "Ta vacancy", "charge": 0}, "method": {"name": "r²SCAN supercell, relaxed in a fixed cell", "program": "dft", "known_error": "In 25 pure metals the vacancy's energy was 0.3 eV from the measured one on average and up to 1.1 eV off; no alloy or metallic compound was checked, and of magnetic compounds only two oxides, whose O vacancies were 0.3 and 0.9 eV too high."}, "notes": ["It is in a supercell of 64 atoms that repeats every 11.0 Å.", "In the compound the chemical potential of Ta is at most its element's, and wherever it is lower, the vacancy costs less by as much.", "The values leave out spin–orbit coupling."], "values": {"formation_energy_with_its_atom_put_in_its_element_eV": 2.7, "the_same_with_no_atom_moved_eV": 2.79, "element_as": "bcc Ta (space group Im-3m)", "change_of_net_moment_muB": 0.0}, "structure": {"cell": {"a": 3.894, "c": 8.007}, "sites": [["Ta", "2a", 0, 0, 0], ["Pd", "2b", 0, 0, 0.5], ["Pd", "4d", 0, 0.5, 0.25]], "relaxed_in": "r²SCAN", "starting_structure": "a measured one from the Crystallography Open Database"}, "ground_state": {"method": "r²SCAN", "program": "dft", "energy_above_hull_meV_per_atom": 0, "magnetic_order": "none"}, "notes_on_the_results": {"notes": ["Relaxing moves the nearest atoms: 12 Pd by 0.01 Å outwards on average.", "A learned potential (PET-OMat) gave DFT its first guess, and found no other low minimum by pushing the atoms around this vacancy."]}, "run_times": {"this_property": ["The learned potential PET-OMat, relaxations of a supercell with a vacancy (63 atoms, 1 defect position): 24 s on 16 vCPUs (Intel Xeon).", "r²SCAN relaxation in a fixed cell, 2 runs (16 k-points): 2.0 min (63 atoms, 3 steps) and 2.3 min (64 atoms, 4 steps) on 16 vCPUs.", "r²SCAN single point, 4 runs (63 atoms): from 55 s (16 k-points) to 5.7 min (144 k-points) on 16 vCPUs, summing to 12 min.", "r²SCAN single point, 2 runs (4 atoms): 2 s (256 k-points) and 9 s (2,304 k-points) on 4 vCPUs (AMD EPYC).", "Together these used 4.6 vCPU-hours.", "Its runs, timed or not, include those on the perfect crystal, but not any shared ones behind its element's energy."]}}